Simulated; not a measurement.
{"formula": "ZnS", "space_group": "P6_3mc", "property": "Bader charges", "method": {"name": "r²SCAN, with Bader's analysis of the density", "program": "our DFT code", "known_error": "In our tests on over 100 crystals, our DFT code's and VASP's mean charges of an element differed by 0.01 e in the median, and by about 0.3 e at most, in perchlorates, where our DFT code's match a calculation with all the electrons."}, "notes": ["A Bader charge is not an oxidation state: in a salt it's usually smaller, and in an alloy it also counts how the atoms share the space.", "Our own script averages the atoms' charges, and gives any maximum of the density on a bond between two like atoms of a non-metal or metalloid to those atoms.", "The remaining notes are on the crystal's structure and ground state.", "The gap in r²SCAN is typically 20 to 30% too narrow, by our tests."], "values": {"mean_charges_e": {"Zn": 0.97, "S": -0.97}, "mean_basin_volumes_Å3": {"Zn": 13.1, "S": 26.0}}, "structure": {"cell": {"a": 3.81, "c": 24.913}, "sites": [["Zn", "2a", 0, 0, 0], ["Zn", "2b", "1/3", "2/3", 0.1249], ["Zn", "2b", "1/3", "2/3", 0.3751], ["Zn", "2b", "1/3", "2/3", 0.75], ["S", "2a", 0, 0, 0.0937], ["S", "2b", "1/3", "2/3", 0.2186], ["S", "2b", "1/3", "2/3", 0.4688], ["S", "2b", "1/3", "2/3", 0.8438]], "relaxed_in": "r²SCAN", "starting_structure": "a measured one from the Crystallography Open Database"}, "ground_state": {"method": "r²SCAN", "program": "our DFT code", "energy_above_hull_meV_per_atom": 0, "magnetic_order": "none"}, "run_times": {"this_property": ["Our DFT code, r²SCAN single point with Bader charges (16 atoms, 200 k-points): 39 s on 4 vCPUs (AMD EPYC)."]}}